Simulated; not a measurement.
{"material": "amorphous Zr₅₁Hf₂₉Lu₁₂Ti₈ oxide", "nominal_atomic_percent": {"Hf": 9.86, "Lu": 4.08, "O": 65.99, "Ti": 2.72, "Zr": 17.35}, "how_its_cells_were_made": "The learned potential PET-MAD-S 1.6 cooled 6 melts of about 101 atoms (starting temperature 4000 to 4500 K) at 88 to 260 K/ps, with its pressure corrected to DFT's, to 45% of their starting temperature, and then to 300 K in a few ps. VASP, in r²SCAN+rVV10 without spin, then relaxed each glass's atoms and volume at 0 K. Springs kept the hot anions from pairing. So fast a quench leaves more disorder than a real glass has, and the composition may really crystallise or unmix.", "cell": "Number 6 of 6. One cell's values scatter about the glass's.", "atoms_in_the_cell": {"Hf": 10, "Lu": 4, "O": 68, "Ti": 3, "Zr": 18}, "structure": {"method": "A learned potential's quench, last relaxed in r²SCAN+rVV10 by our DFT code.", "cubic_cell_side_angstrom": 11.037, "positions_angstrom": {"Hf": [[7.65, 8.5, 8.07], [1.68, 9.64, 2.42], [10.0, 6.37, 8.41], [0.32, 1.87, 1.69], [6.93, 7.37, 2.86], [6.46, 10.19, 5.12], [6.88, 5.69, 5.85], [2.55, 10.91, 10.16], [10.61, 4.75, 0.27], [4.54, 6.2, 1.05]], "Lu": [[1.49, 10.77, 7.06], [9.04, 0.39, 7.25], [6.47, 2.27, 5.65], [4.03, 8.58, 7.57]], "O": [[8.86, 5.88, 6.78], [2.18, 1.64, 8.63], [3.23, 9.97, 3.67], [3.64, 4.22, 9.07], [10.78, 6.02, 2.01], [4.61, 1.44, 2.12], [9.64, 4.43, 9.0], [1.07, 3.99, 9.9], [8.28, 7.06, 9.43], [8.0, 5.79, 3.95], [1.77, 0.69, 2.45], [7.23, 10.65, 1.24], [6.76, 4.54, 9.5], [2.99, 3.04, 4.08], [8.51, 10.1, 8.94], [7.38, 2.07, 3.58], [2.64, 3.95, 6.44], [10.61, 10.5, 6.03], [4.83, 2.09, 7.44], [10.68, 7.25, 4.97], [3.33, 6.66, 5.31], [2.62, 6.02, 0.39], [0.21, 2.68, 7.18], [2.13, 1.14, 5.58], [1.44, 9.55, 9.13], [0.12, 6.42, 10.17], [6.85, 0.41, 6.86], [7.02, 2.81, 0.95], [6.33, 6.92, 7.42], [7.35, 3.89, 6.68], [2.42, 9.65, 0.62], [10.02, 8.3, 7.96], [8.0, 9.05, 6.14], [3.76, 5.3, 2.73], [7.69, 7.73, 0.96], [1.33, 5.21, 4.28], [8.59, 4.96, 0.37], [2.02, 8.7, 6.43], [5.9, 9.38, 8.49], [5.9, 4.03, 4.33], [0.94, 3.83, 1.58], [3.55, 6.76, 8.59], [5.57, 6.61, 10.39], [10.83, 0.3, 8.54], [9.0, 2.15, 8.51], [10.85, 9.66, 3.18], [5.06, 4.91, 6.58], [4.52, 0.36, 10.45], [1.04, 1.1, 10.9], [5.7, 6.69, 4.44], [8.84, 1.98, 5.72], [9.62, 0.87, 2.07], [2.17, 7.67, 3.0], [10.4, 4.23, 5.36], [10.19, 9.49, 0.42], [0.88, 6.05, 7.64], [11.0, 2.08, 3.82], [3.59, 10.58, 8.17], [10.02, 2.74, 0.0], [8.46, 10.78, 4.18], [8.65, 8.32, 3.27], [9.27, 3.78, 2.87], [4.85, 7.78, 2.04], [4.92, 9.07, 5.75], [6.38, 5.56, 1.68], [5.22, 0.71, 4.76], [6.7, 1.51, 9.8], [6.13, 9.12, 3.52]], "Ti": [[3.26, 2.89, 7.82], [7.41, 6.34, 10.92], [9.12, 1.52, 3.85]], "Zr": [[1.77, 5.71, 2.37], [3.98, 4.72, 4.78], [4.15, 8.15, 4.02], [1.14, 2.93, 5.28], [10.02, 5.47, 3.86], [1.42, 6.89, 5.88], [0.14, 2.24, 9.26], [3.48, 1.06, 3.71], [2.02, 5.72, 9.45], [5.51, 0.38, 8.54], [10.48, 9.57, 9.52], [9.33, 3.68, 6.99], [8.94, 9.9, 1.89], [9.82, 9.13, 4.86], [7.3, 3.89, 2.66], [5.24, 5.49, 8.55], [5.97, 1.01, 0.76], [8.01, 3.12, 10.12]]}}, "density": {"method": "The volume that VASP's r²SCAN+rVV10 gave after the learned potential's quench.", "known_error": "It was 4% from the measured density (root mean square) in 45 oxide glasses and dense films.", "g_per_cm3": 6.62}, "thermal_conductivity": {"method": "Calculated by the harmonic theory of Allen and Feldman, in r²SCAN+rVV10 without spin, by our plane-wave PAW DFT code. That relaxed the cell's atoms again at its volume, to 0.003 eV/Å, and found its force constants by perturbation theory, at 500 eV and Γ. They were interpolated to 4×4×4 wavevectors, with the long-ranged forces of the Born charges. A mode's diffusivity sums its couplings to the others by the heat flux, and we gave that sum's delta function a Gaussian's standard deviation of 1.1 meV, which is four spacings of the lower half of the modes. The modes have Bose–Einstein statistics, and the structure is frozen at every temperature. Anharmonicity, the long free paths of sound waves, any electrons' heat and a film's interfaces are left out.", "known_error": "It usually reads low, and it failed its check on films. For about 55 bulk oxide glasses at room temperature, it gave a median 0.8 of the measured value, and 0.65 to 1.1 for eight in ten. About a quarter of those were measured as diffusivities, which we multiplied by our own heat capacities. For 19 oxide and nitride films the median was 0.8 too, but that range was 0.5 to 1.6, and it predicted the changes between one laboratory's films no better than assuming none. In–Zn and In–Ga–Zn oxides read 0.45 to 0.75, and no oxide of Hf or Zr could be checked. Other temperatures are nearly unchecked, and the cold values can be much lower still, as Si₃N₄'s was at 100 K.", "at_300_k_w_per_m_k": 0.872, "along_x_y_and_z_at_300_k_w_per_m_k": [0.979, 0.818, 0.819], "by_temperature_w_per_m_k": {"100 K": 0.42, "150 K": 0.592, "200 K": 0.718, "250 K": 0.808, "300 K": 0.872, "400 K": 0.952, "500 K": 0.996, "600 K": 1.02}}, "dielectric_response": {"method": "Perturbation theory in r²SCAN+rVV10 by our DFT code, on a shifted 2×2×2 mesh, with the ions' part from the harmonic modes at Γ. One soft mode can dominate that part in a cell.", "known_error": "These weren't themselves checked against measurements. In 356 oxide cells both constants were a median 2% above those of a method in VASP, whose static constant erred by about 25% against measured oxides. That one was 1.6 to 1.8 times too high for five of nine films with much La or Zr, and only 0.4 to 0.6 of the four highest measured constants, those of Nb₂O₅, SrTa₂O₆, LaLuO₃ and a bismuth borate.", "electronic_dielectric_constant": 4.39, "static_dielectric_constant": 20.2, "mean_born_charges_e": {"Hf": 4.97, "Lu": 3.85, "O": -2.54, "Ti": 4.6, "Zr": 5.21}}, "notes_on_the_results": {"remarks": ["1 of the 6 melts showed Bragg peaks at first, and ended amorphous only when cooled again, faster."]}, "run_times": ["r²SCAN+rVV10 relaxation, perturbation theory with a field and Allen–Feldman sums in our DFT code (103 atoms): 733 s on 16 vCPUs (AMD EPYC)."]}